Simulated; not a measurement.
{"formula": "Ca2MgCu3", "space_group": "P6_3/mmc", "property": "plasma frequency and Fermi velocity", "method": {"name": "r²SCAN", "program": "The DFT code and BoltzTraP2 26.3.1", "known_error": "In our tests on 28 metals, its plasma frequencies missed the measured ones by 13% in the median and were mostly too high, most of all in the magnets Fe and FeSn, at 1.7 and 2.6 times the measured."}, "notes": ["BoltzTraP2 interpolated the bands from 1188 irreducible k-points. The sums over the Fermi surface are at 300 K, without spin–orbit coupling. The plasma frequency is Drude's, unscreened. All electrons are taken to have one mean free path λ, which isn't calculated. Correlations that make electrons heavier are left out."], "structure": {"cell": {"a": 5.579, "c": 8.634}, "sites": [["Ca", "4f", "1/3", "2/3", 0.0635], ["Mg", "2a", 0, 0, 0], ["Cu", "6h", 0.8229, 0.6458, 0.25]], "relaxed_in": "r²SCAN", "starting_structure": "a calculated one from the Alexandria database"}, "values": {"plasma_frequency_eV": 4.85, "rms_fermi_velocity_1e5_m_per_s": 5.47, "resistivity_times_mean_free_path_1e-16_ohm_m2": 12.9, "lowest_plasma_frequency_eV": 4.84, "highest_plasma_frequency_eV": 4.85, "resistivity_times_mean_free_path_along_best_axis_1e-16_ohm_m2": 12.8, "resistivity_times_mean_free_path_along_worst_axis_1e-16_ohm_m2": 13.2}, "ground_state": {"method": "r²SCAN", "program": "dft", "energy_above_hull_meV_per_atom": 89, "magnetic_order": "none"}, "notes_on_the_results": {"notes": ["The plasma frequency is 4.84 eV in the ab plane and 4.85 along c, with a root mean square of 4.85. On their own k-mesh, these sums have 0.58 states per eV and atom at the Fermi level.", "The resistivity times λ is 12.8 × 10⁻¹⁶ Ω m² in the ab plane and 13.2 along c, with a harmonic mean of 12.9."]}, "run_times": {"this_property": ["r²SCAN single point with band energies (12 atoms, 245 k-points, bands at 48 k-points): 28 s on 4 vCPUs (Intel Xeon).", "r²SCAN single point with band energies, 9 runs (12 atoms, 245 k-points): from 11 s (bands at 95 k-points) to 56 s (bands at 448 k-points) on 16 vCPUs, summing to 3.2 min.", "BoltzTraP2, band interpolation and Boltzmann transport, 5 runs (12 atoms, 10 bands): from 7 s (48 irreducible k-points) to 23 s (1,188 irreducible k-points) on 4 vCPUs (Intel Xeon), summing to 58 s.", "Together these used 57 vCPU-minutes."]}}